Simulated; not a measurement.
{"step": "HCOOH* → HCOO* + H*", "covered_by": "Me-amd*, 4 in the cell, or 2.4 a nm²", "abbreviations": {"Me-amd": "N,N'-dimethylacetamidinate, C4H9N2"}, "face": "Ru(10-15)", "about": "Part of a network of reactions for the thermal atomic layer deposition of Ru on itself. The slab was cut from the crystal at rev-vdW-DF2's lattice (a = 2.711, c = 4.276 Å), and is 7.2 Å thick, with its lowest 50% of atoms held. It has narrow (0001) terraces, between steps of both close-packed sorts. In rev-vdW-DF2's tests of this slab with Cl, CO and an adatom, a finer k-mesh than the energies' moved an energy of adsorption by up to 0.01 eV (0.6%), a wider cell (where the site was the same) by 0.01 eV (0.6%), and more held layers by 0.13 eV (7.0%), where the percentages are of those energies' mean size.", "method": "Plane-wave PAW DFT in our DFT code. rev-vdW-DF2 made the structures and vibrations, from starts that learned potentials proposed, and r²SCAN+rVV10, optB88-vdW and RPBE are single points on those structures. optB88-vdW is close kin to rev-vdW-DF2, so their agreement shows little. RPBE has no dispersion, so it binds large fragments too weakly, to the slab and to each other. A star marks what is adsorbed. Energies are electronic, with no zero-point energy unless they say so. PET-MAD ran with D3 dispersion. The slab is Ru100, with its lowest 50 atoms held, in a cell of 1.69 nm² by 25 Å, with a dipole correction. Its k-mesh is 2×2 shifted for structures and 2×2 shifted for energies, which are extrapolated from a Gaussian smearing of 0.2 eV. Each energy had a search for lower electronic states. rev-vdW-DF2's also tested for a magnet, and the other methods have spin only where it found one. In a bond or a structure the slab's atoms are marked (s) and the layer's (l), and z is from the slab's highest atom under the layer alone. Atoms count as bonded within 1.22 times the sum of their covalent radii plus 0.1 Å, and hollows of different stacking aren't told apart. Wavenumbers are with the slab held still, so by the reduced mass the stretch of a bond to one of its atoms is too low, by up to about half where that atom is much the lighter. The layer is held still too, so the stretch of a heavy atom's bond to one of its light atoms can be several times too low. The layer's copies are spectators, and whatever the equation names is added to them. Every structure has that same count, which stay whole on the slab but are arranged anew, and its energy is taken against the layer alone, as its own search arranged it, which needn't be the lowest way. What is added can squeeze the spectators into the rest of a small cell, which can cost more than on a wide face at this coverage. Only a metal atom that is added, bare or in a complex, may bond to spectators, and not if one of its ligands is their like. Any other bond to one counts as another species, and so as another step. Whether such a layer would form, or last at a process's temperature, isn't tested here. Each reactant and product is at its lowest found, in a cell of its own with the whole layer.", "the_layer_alone_in_rev-vdW-DF2": {"copies_by_their_bonds": {"N to 1 Ru (×2)": 4}}, "search": "The learned potential PET-MAD began 18 scans and 40 guesses with the bonds half made, tried tops in 64 further arrangements of the spectators, and refined the lowest. DFT tried 3 of its lowest paths, and a lower one may exist. Moves between sites, of the spectators too, are taken to be faster than the step.", "known_errors": ["Against 15 barriers of small molecules on Ru, Rh, Ir and NiAl, derived from measurements (three are those of functionals that match molecular beams, one of them RPBE), the mean absolute error was 0.41 eV (46% of the mean size) in rev-vdW-DF2, 0.50 (55%) in r²SCAN+rVV10, 0.35 (39%) in optB88-vdW and 0.16 (18%) in RPBE. On average rev-vdW-DF2 put the 7 from the gas 0.56 eV (77%) too low, the 5 splittings on the surface 0.29 eV (31%) too low and the 3 recombinations 0.28 eV (22%) too high. In rev-vdW-DF2, 29 differences between them of over 0.2 eV (0.87 on average) were 58% off, and 86% had the right sign. So rev-vdW-DF2 missed our pass mark (0.2 eV and 25%, with differences under 50% off and 85% right in sign). RPBE met it. Trends between faces are barely tested. No measured case had a halogen, a precursor or a large ligand, or was on Mo or a silicide.", "That check is of clean faces. Among spectators only two values were checked, water's binding among O on Ru and CO's barrier to burning among O on Rh (with 0.44 of a layer, against the measured 0.5), and the mean absolute error was 0.18 eV (20% of the mean size) in rev-vdW-DF2, 0.33 (37%) in r²SCAN+rVV10, 0.18 (21%) in optB88-vdW and 0.27 (30%) in RPBE. These are too few for a pass.", "A lower arrangement may exist. A fragment that is no step's reactant has seldom had such a start.", "Of 161 random states and tops on covered faces, a search twice as long from another seed found one lower by over 0.1 eV for 29 (18%), by 1.12 eV at most, and only a higher one for 25. It found one for 1 of the 2 that had none.", "In 14 random cases with no spin in the narrower cells, VASP's r²SCAN+rVV10 gave the saddles' heights over their two ends within 0.008 eV of this program's on average (1.0% of their mean size), and 0.04 eV at worst."], "outcome": "The top is a saddle that was converged on DFT's forces, with a negative curvature along its mode. DFT relaxations from its two sides gave the structures before and after it. Those could stop at 0.05 eV/Å, so either may be a shelf and no true minimum.", "top_above_the_reactants_eV": {"covered": {"rev-vdW-DF2": 0.24, "r²SCAN+rVV10": 0.22, "optB88-vdW": 0.28, "RPBE": 0.29, "range": "0.07 eV, 27% of their mean size (0.06 eV without RPBE)"}, "clean": {"rev-vdW-DF2": 0.47, "r²SCAN+rVV10": 0.6, "optB88-vdW": 0.44, "RPBE": 0.38}}, "top_above_the_free_molecule_eV": {"covered": {"rev-vdW-DF2": -0.55, "r²SCAN+rVV10": -0.7, "optB88-vdW": -0.56, "RPBE": 0.42, "range": "1.12 eV, 201% of their mean size (0.15 eV without RPBE)", "signs": "differ, but only by RPBE's"}, "clean": {"rev-vdW-DF2": -0.83, "r²SCAN+rVV10": -1.0, "optB88-vdW": -0.85, "RPBE": -0.14}}, "top_above_the_products_eV": {"covered": {"rev-vdW-DF2": 1.43, "r²SCAN+rVV10": 1.58, "optB88-vdW": 1.51, "RPBE": 1.29, "range": "0.29 eV, 20% of their mean size (0.15 eV without RPBE)"}, "clean": {"rev-vdW-DF2": 1.73, "r²SCAN+rVV10": 1.92, "optB88-vdW": 1.74, "RPBE": 1.72}}, "reaction_energy_eV": {"covered": {"rev-vdW-DF2": -1.19, "r²SCAN+rVV10": -1.36, "optB88-vdW": -1.23, "RPBE": -1.0, "range": "0.36 eV, 30% of their mean size (0.17 eV without RPBE)", "signs": "agree"}, "clean": {"rev-vdW-DF2": -1.26, "r²SCAN+rVV10": -1.32, "optB88-vdW": -1.31, "RPBE": -1.34}}, "rise_of_the_top_from_the_clean_face_eV": {"rev-vdW-DF2": 0.29, "r²SCAN+rVV10": 0.3, "optB88-vdW": 0.29, "RPBE": 0.57, "range": "0.28 eV, 77% of their mean size (0.01 eV without RPBE)", "signs": "agree"}, "rates": {"about": "By transition-state theory, at kT/h over the highest in free energy of the top and the two sides, with no tunnelling, diffusion or count of equivalent paths. Where two fragments meet, a constant is per site, and is to be multiplied by both coverages. The adsorbate's atoms vibrate harmonically on a rigid slab, with imaginary modes and those under 50 cm⁻¹ raised to that, which understates the entropy of what is loosely bound. They leave out the layer's own vibrations and the entropy of its arrangements.", "°C": [200, 300, 400], "forward": {"rev-vdW-DF2_zero_point_change_to_the_top_eV": -0.19, "rev-vdW-DF2_prefactor_over_the_top_at_300_°C_per_s": "6.5e+12", "log10_rate_constant_per_s": {"rev-vdW-DF2": [12.2, 12.4, 12.5], "r²SCAN+rVV10": [12.4, 12.6, 12.7], "optB88-vdW": [11.8, 12.1, 12.3], "RPBE": [11.7, 11.9, 12.2], "range": [0.7, 0.7, 0.5], "range_without_RPBE": [0.6, 0.5, 0.4]}}, "backward": {"rev-vdW-DF2_zero_point_change_to_the_top_eV": -0.1, "rev-vdW-DF2_prefactor_over_the_top_at_300_°C_per_s": "5.2e+13", "log10_rate_constant_per_s": {"rev-vdW-DF2": [-0.6, 2.0, 3.8], "r²SCAN+rVV10": [-2.2, 0.7, 2.7], "optB88-vdW": [-1.4, 1.4, 3.3], "RPBE": [0.9, 3.3, 4.9], "range": [3.1, 2.6, 2.2], "range_without_RPBE": [1.6, 1.3, 1.1]}}, "from_the_gas": {"about": "Of an ideal gas that is trapped at every collision, and then either leaves or takes this step, on 15 sites a nm². It assumes a free way to where the path begins, which may be a ready hole in the layer, so the real chance may be orders of magnitude lower.", "collisions_per_site_and_s_at_10_Pa": [12000.0, 11000.0, 10000.0], "log10_chance_per_collision_if_the_way_in_is_free": {"rev-vdW-DF2": [0.0, 0.0, 0.0], "r²SCAN+rVV10": [0.0, 0.0, 0.0], "optB88-vdW": [0.0, 0.0, 0.0], "RPBE": [-6.5, -5.9, -5.4], "range": [6.5, 5.9, 5.4], "range_without_RPBE": [0.0, 0.0, 0.0]}}}, "in_rev-vdW-DF2": {"apart": {"HCOOH*": "O to 1 Ru", "H*": "H to 3 Ru", "HCOO*": "O to 1 Ru (×2)"}, "along_the_path": {"before": {"eV_against_the_top_on_the_structures_mesh": -0.24, "parting_O4–H5_Å": 1.03, "bonded": "O to 1 Ru"}, "top": {"eV_against_the_top_on_the_structures_mesh": 0.0, "parting_O4–H5_Å": 1.34, "bonded": "O to 1 Ru"}, "after": {"eV_against_the_top_on_the_structures_mesh": -0.91, "parting_O4–H5_Å": 2.44, "bonded": "O to 1 Ru (×2); H to 2 Ru"}}, "at_the_top": {"bonds_to_the_slab_Å": {"O1–Ru(s)": [2.13]}, "own_bonds_Å": {"O1–C2": 1.26, "C2–H3": 1.11, "C2–O4": 1.27}, "bader_charge_e": -0.43, "bader_charges_e": {"O1": -1.14, "C2": 1.58, "H3": 0.03, "O4": -1.11, "H5": 0.22}, "work_function_eV": {"the_layer_alone": 2.95, "with_it": 2.83}, "wavenumbers_cm-1": "1229i 65 87 115 190 268 280 510 658 855 949 1281 1327 1550 2863", "to_the_nearest_spectators_Å": ["O4–H(l) 2.67", "O1–H(l) 2.96", "O1–C(l) 3.11"], "structure_Å": "O1 0.00 0.00 1.97; C2 -1.21 0.00 2.32; H3 -1.42 -0.28 3.37; O4 -2.23 0.29 1.61; H5 -1.95 0.53 0.33; Ru(s) 0.64 0.49 -0.01; H(l) -4.82 0.62 2.18; H(l) 1.27 -2.38 3.17; C(l) 0.71 2.91 2.77"}}, "notes": ["Some of the clean face's values are from a cell of another width.", "In RPBE the reactant lies above the free molecule at this structure, so barriers and rates from that state mean little there."], "doubts": ["The barrier to getting through the layer from the gas has no estimate here, and may be what limits this step.", "Some of these results are doubtful; see the notes after them."], "notes_on_the_results": {"doubts": ["In rev-vdW-DF2 1 of 5 starts of HCOOH* on the clean face didn't stay as they were. The lowest of those became COOH* + H*, 0.36 eV below the given state, which may be short-lived."]}, "run_times": ["a search for a fragment's layers with the learned potential PET-MAD (220 atoms): 7,335 s on 16 vCPUs (AMD EPYC).", "anneals by molecular dynamics, and relaxations with a learned potential, and not DFT (160 atoms): 135 s on one shared H100.", "relaxations with a learned potential, and not DFT (160 atoms): 3 s on one shared H100.", "rev-vdW-DF2 relaxation of a slab in our DFT code, 4 runs (160 atoms): 774 to 1,105 s each on 16 vCPUs (AMD EPYC).", "rev-vdW-DF2 single point on a slab in our DFT code, with a search for lower electronic states, 3 runs (160 to 165 atoms): 194 to 1,025 s each on 16 vCPUs (AMD EPYC, Intel Xeon).", "a search for a fragment's poses with the learned potential PET-MAD (105 atoms): 786 s on 16 vCPUs (AMD EPYC).", "a search for a step's saddles with the learned potential PET-MAD, 2 runs (105 to 165 atoms): 2,265 to 2,916 s each on 16 vCPUs (AMD EPYC, Intel Xeon).", "a search for a fragment's poses among spectators with the learned potential PET-MAD (165 atoms): 1,262 s on 16 vCPUs (AMD EPYC).", "rev-vdW-DF2 search for a saddle and its ends in our DFT code, with the learned potential PET-MAD choosing the steps (165 atoms): 3,767 s on 16 vCPUs (Intel Xeon).", "r²SCAN+rVV10 single point on a slab in our DFT code, with a search for lower electronic states, 2 runs (160 to 165 atoms): 316 to 450 s each on 16 vCPUs (AMD EPYC, Intel Xeon).", "optB88-vdW single point on a slab in our DFT code, with a search for lower electronic states, 2 runs (160 to 165 atoms): 80 to 199 s each on 16 vCPUs (AMD EPYC, Intel Xeon).", "RPBE single point on a slab in our DFT code, with a search for lower electronic states, 2 runs (160 to 165 atoms): 51 to 110 s each on 16 vCPUs (AMD EPYC, Intel Xeon).", "rev-vdW-DF2 force constants of an adsorbate by finite differences in our DFT code (165 atoms): 1,834 s on 16 vCPUs (Intel Xeon)."]}